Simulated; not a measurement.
{"formula": "HfTi3Se", "space_group": "Pnma", "property": "relaxed structure and formation energy", "method": {"name": "r²SCAN", "program": "dft", "known_error": "On compounds other than oxides and halides in our tests, it missed measured formation enthalpies by 0.06 eV per atom and volumes by 1.6% on average. Its competing phases and elements may have used any of our builds. Put on one zero, their energies agreed within 0.13 meV per atom in nine of ten, but about one magnetic run in fifty ended in another state."}, "notes": ["A learned potential took the relaxation's first steps, and DFT finished it. No distortion of lower symmetry was looked for, except any that an order of spins or orbitals brings, so the crystal may be unstable against one.", "The values with spin–orbit coupling rest on a further run, with no atom moved and the spins started along c. All the others leave it out.", "The hull is built from a list of measured and predicted phases of these elements, in the same method. Most of those were relaxed by a learned potential and then loosely by DFT, which in a few left the potential's cell as it was.", "In our tests the cohesive energies of 22 transition metals missed by 0.4 eV per atom on average, and a compound carries its elements' errors in proportion.", "The states at the Fermi level are averaged over about 0.1 eV.", "A label such as Ti1 counts that element's sites, in the structure's order.", "The formation energy is relative to hcp Hf, ω-Ti (lower in r²SCAN than its usual form) and trigonal Se.", "Our list of phases has no other structure of this formula, so none was compared.", "r²SCAN can give a metal moments that are too large, or that the real one lacks, and can choose the wrong order."], "caution": "Some of these results are doubtful; see the notes after them.", "values": {"formation_energy_eV_per_atom": -0.534, "energy_above_hull_meV_per_atom": 50, "cohesive_energy_eV_per_atom": 5.12, "band_gap_eV": 0.0, "states_at_fermi_level_per_eV_per_atom": 0.78, "unenhanced_sommerfeld_coefficient_mJ_per_K2_per_mol_of_atoms": 1.85, "density_g_per_cm3": 7.56, "volume_Å3_per_atom": 17.62, "magnetic_order": "antiferromagnetic", "kind_of_order_is_decided_in_this_method": true, "net_moment_μB_per_formula_unit": 0.0, "formation_energy_with_spin_orbit_eV_per_atom": -0.533, "band_gap_with_spin_orbit_eV": 0.0, "states_at_fermi_level_with_spin_orbit_per_eV_per_atom": 0.78, "dimensions_of_bonding": 3, "is_polar": false, "nearest_neighbours_Å": {"Ti–Se": 2.59, "Hf–Se": 2.81}, "neighbours": {"Hf": "2 Se at 2.81 Å, 7 Ti at 3.01 to 3.31 Å and 4 Hf (2 at 3.20 and 2 at 3.43 Å)", "Ti1": "3 Se (2 at 2.59 and 1 at 2.62 Å), 8 Ti at 2.74 to 3.43 Å and 2 Hf at 3.17 Å", "Ti2": "2 Se at 2.60 Å, 8 Ti at 2.74 to 3.43 Å and 2 Hf at 3.01 Å", "Ti3": "2 Se at 2.61 and 2.68 Å, 8 Ti (6 at 2.75 to 2.93 and 2 at 3.43 Å) and 3 Hf (2 at 3.16 and 1 at 3.31 Å)", "Se": "7 Ti at 2.59 to 2.68 Å and 2 Hf at 2.81 Å"}, "lowest_mixture_of_other_formulas": [{"formula": "HfTi2Se", "space_group": "Cmcm", "share_of_atoms": 0.8, "formation_energy_eV_per_atom": -0.729, "structure_is_by_analogy": true}, {"formula": "Ti", "share_of_atoms": 0.2}], "energy_above_that_mixture_meV_per_atom": 50}, "structure": {"cell": {"a": 8.711, "b": 3.428, "c": 11.802}, "sites": [["Hf", "4c", 0.1554, 0.25, 0.0027], ["Ti", "4c", 0.0626, 0.25, 0.4158], ["Ti", "4c", 0.3291, 0.25, 0.2931], ["Ti", "4c", 0.4244, 0.25, 0.7194], ["Se", "4c", 0.1523, 0.25, 0.6275]], "relaxed_in": "r²SCAN", "before_relaxation": {"source": "a calculated one from the Alexandria database", "space_group": "Pnma", "cell": {"a": 8.732, "b": 3.431, "c": 11.792}, "sites": [["Hf", "4c", 0.1545, 0.25, 0.0023], ["Ti", "4c", 0.0625, 0.25, 0.4148], ["Ti", "4c", 0.3239, 0.25, 0.2928], ["Ti", "4c", 0.4277, 0.25, 0.7176], ["Se", "4c", 0.1539, 0.25, 0.6275]]}}, "notes_on_the_results": {"notes": ["Through its 3 Se, Ti1 shares edges with 3 Ti, and corners with 12 Ti (Ti–Se–Ti 66 to 138°). Through its 2 Se, Ti2 shares an edge with 1 Ti, and corners with 10 Ti (Ti–Se–Ti 63 to 137°). Through its 2 Se, Ti3 shares corners with 12 Ti (Ti–Se–Ti 63 to 138°). That count leaves out Hf.", "In its magnetic order, a distortion shifts atoms by up to 0.01 Å, which is averaged out in the structure that is given."]}, "run_times": {"relaxation_and_ground_state": ["The learned potential PET-MAD, first guess at the structure, which DFT may not use (20 atoms): 15 s on 4 vCPUs (AMD EPYC).", "r²SCAN single point, 2 runs (20 atoms): 31 s (96 k-points, light settings) and 45 s (32 k-points, spin-polarised) on 4 vCPUs (Intel Xeon).", "r²SCAN single point, 58 runs: from 12 s (20 atoms, 96 k-points, spin-polarised, light settings) to 4.3 min (40 atoms, 48 k-points, spin-polarised, light settings) on 16 vCPUs, summing to 53 min.", "r²SCAN relaxation, 4 runs: from 18 s (20 atoms, 144 k-points, 6 steps) to 7.2 min (40 atoms, 72 k-points, spin-polarised, 6 steps) on 16 vCPUs, summing to 16 min.", "r²SCAN single point with band energies (40 atoms, 120 k-points, bands at 123 k-points, spin-polarised): 7.1 min on 16 vCPUs (Intel Xeon).", "r²SCAN single point with density of states (40 atoms, 45 k-points, 360-point k-mesh for the density of states, spin-polarised): 3.6 min on 16 vCPUs (Intel Xeon).", "r²SCAN+SOC single point with density of states (40 atoms, 45 k-points, 360-point k-mesh for the density of states): 35 min on 16 vCPUs (Intel Xeon).", "Together these used 31 vCPU-hours."]}}